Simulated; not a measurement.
{"formula": "La3MgAlSe7", "space_group": "P6_3", "property": "spin–orbit splittings at the band edges", "method": {"name": "r²SCAN with spin–orbit coupling", "program": "dft", "known_error": "In our tests on 11 semiconductors with no atom heavier than tellurium, r²SCAN's split-off energies were typically 5% under the measured ones (in Carrier and Wei, arXiv:cond-mat/0403409), while its gaps are usually too narrow, and its spin splittings have had only one test against measurement (Sakano et al., arXiv:1205.3005)."}, "notes": ["The bands, and so the gap, were made self-consistent with spin–orbit coupling, with no atom moved.", "The remaining notes are on the crystal's structure and ground state.", "The gap in r²SCAN+rVV10 is typically 20 to 30% too narrow, by our tests."], "values": {"r²SCAN_gap_without_the_coupling_eV": 2.43, "r²SCAN_gap_with_the_coupling_eV": 2.3, "valence_top_at": "Γ", "conduction_bottom_at": "K", "valence_split_off_energy_eV": 0.42, "valence_spin_splitting_meV": 0, "valence_spin_splitting_coefficient_α_eV_Å": 0.11, "conduction_spin_splitting_meV": 0}, "structure": {"cell": {"a": 10.569, "c": 6.402}, "sites": [["La", "6c", 0.1482, 0.3764, 0], ["Mg", "2a", 0, 0, 0.2935], ["Al", "2b", "1/3", "2/3", 0.4159], ["Se", "2b", "1/3", "2/3", 0.7833], ["Se", "6c", 0.0945, 0.5738, 0.2728], ["Se", "6c", 0.0965, 0.2405, 0.5509]], "relaxed_in": "r²SCAN+rVV10", "starting_structure": "a guess, made by putting other elements into another crystal's structure, and relaxing or resizing it with learned potentials"}, "ground_state": {"method": "r²SCAN+rVV10", "program": "dft", "energy_above_hull_meV_per_atom": 0, "magnetic_order": "none"}, "notes_on_the_results": {"notes": ["Without the coupling, the valence edge at Γ has three levels within 12 meV. With it, the second pair of levels there lies 5.7 meV lower than the first, and the third 424 meV lower. That fits one threefold level which the crystal field has split, with a split-off energy of 421 meV, though the levels' orbitals weren't examined.", "Without the coupling, the conduction edge isn't a threefold level that lies clear of the other bands, so it gets no split-off energy.", "Spins at the valence edge: the band's two branches lie within 1 meV of each other. Near Γ they part by 2αk, with a linear coefficient α of 0.11 eV Å along [0 0 1] and next to nothing across it. The spins keep mostly to one axis, along [0 0 1]. Their component along it makes up 100% of their squared length, with each direction of k weighted by its splitting squared. Rashba's pattern makes up 0% of the spins' squared length, with the same weights.", "Spins at the conduction edge: the band's two branches lie within 1 meV of each other. The edge is a valley away from the k-points at which time reversal makes them meet, so it has no linear coefficient. Of such points the band comes nearest to the edge at M, 99 meV higher, near which its branches part by 2αk, with α of 0.11 eV Å roughly along [1 0 0], 0.06 roughly along [1 3 0], and next to nothing at right angles to both."]}, "run_times": {"this_property": ["r²SCAN single point (24 atoms, 36 k-points): 29 s on 4 vCPUs (AMD EPYC).", "r²SCAN single point (24 atoms, 96 k-points): 15 s on 16 vCPUs (AMD EPYC).", "r²SCAN single point with band energies, 2 runs (24 atoms, 36 k-points): 20 s (bands at 18 k-points) and 29 s (bands at 36 k-points) on 16 vCPUs (AMD EPYC).", "r²SCAN+SOC single point with band energies (24 atoms, 36 k-points, with a search for the band edges over many further k-points): 2.9 min on 16 vCPUs (AMD EPYC).", "Together these used 65 vCPU-minutes."]}}